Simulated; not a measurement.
{"subject": "ZnSe with Ga on 6.25% of the Zn sites (1.4×10²¹ cm⁻³)", "series": ["Dopants on 6.25% of the Zn sites of ZnSe (1.4×10²¹ cm⁻³)", "Ga on Zn in ZnSe"], "host": {"name": "ZnSe", "space_group": "F-43m", "conventional_vectors_ang": {"a": [5.667, 0.0, 0.0], "b": [0.0, 5.667, 0.0], "c": [0.0, 0.0, 5.667]}, "about": "Its lattice was relaxed beforehand in our DFT code, with r²SCAN.", "conduction_edge_at": "Γ", "valence_edge_at": "Γ"}, "cell": {"about": "One neutral dopant in a periodic cell with the undoped lattice, so the dopants form an ordered array, all of them substitutional, with no pairs, clusters or compensating defects. It doesn't show whether so much can be dissolved, or how much of it would be active in a real sample. In particular, one neutral dopant can't form a negative DX centre by taking another's electron.", "formula": "Zn15Se16Ga", "nearest_dopants_apart_ang": 9.8, "vectors_ang": [[-5.667, 5.667, 5.667], [5.667, -5.667, 5.667], [5.667, 5.667, -5.667]]}, "structure": {"method": "r²SCAN in VASP 6.6.1 (our patched build), on a k-mesh of 3×3×3, through Γ, with our own optimiser. PBEsol first relaxed 6 starts with no symmetry in a cell of 64 atoms: the dopant on its site, with its neighbours moved out or in, with a bond broken in either of two ways, and shaken. r²SCAN then relaxed the lowest few there, each with the symmetry that it nearly had, and the best once more with no symmetry and a bond stretched. The lowest, and up to three others that might be lower at this concentration, were then relaxed in this cell. A form with less symmetry is taken only if it's lower by about 0.03 eV. In r²SCAN, a dopant whose valence differs from the replaced atom's began with a moment, and unless one is given lost it, or was lower without it. A hybrid's own relaxation, which wasn't run, might trap a carrier that this leaves free.", "site": "Zn site, beside 4 Se", "point_group": "-43m", "keeps_the_site's_symmetry": true, "dopant's_move_ang": 0.0, "bonds_ang": ["Se 2.567", "Se 2.567", "Se 2.567", "Se 2.567"], "moment_bohr_magnetons": 0.93, "the_replaced_atom's_bonds_ang": ["Se 2.454", "Se 2.454", "Se 2.454", "Se 2.454"], "atoms_near_the_dopant_ang": ["Ga 0.000 0.000 0.000", "Se 1.482 -1.482 -1.482", "Se -1.482 1.482 -1.482", "Se -1.482 -1.482 1.482", "Se 1.482 1.482 1.482", "Zn 0.001 -2.857 2.857", "Zn 0.001 2.857 -2.857", "Zn -2.857 0.001 2.857", "Zn 2.857 2.857 -0.001", "Zn 2.857 -0.001 2.857", "Zn -2.857 2.857 0.001", "Zn -0.001 2.857 2.857", "Zn -0.001 -2.857 -2.857", "Zn 2.857 0.001 -2.857", "Zn 2.857 -2.857 0.001", "Zn -2.857 -0.001 -2.857", "Zn -2.857 -2.857 -0.001"]}, "lattice_strain": {"method": "r²SCAN in VASP 6.6.1 (our patched build): the doped cell's stress, less the undoped cell's and corrected for the plane waves' cutoff and the forces left on its atoms, over the host's stiffness. This is the strain that would free the cell, to first order, averaged over the dopant's orientations. It includes the free carriers' own effect. The bands below are at the undoped lattice, and the gap's further change is the undoped host's under this strain, in r²SCAN.", "known_error": "Against measured lattices, for 17 dopants in Si, Ge, diamond, GaAs, GaSb and two oxides, the median error in the strain over the dopants' density was 0.25 Å³, or 9%, with every sign right, which passed our check. In those oxides, Nb's in SrTiO₃ was 1% too large, and Sn's in In₂O₃ 37% too small. It has no layered host.", "mean_linear_strain_percent": 0.492, "linear_strain_over_the_dopants'_density_ang3": 3.58, "gap's_further_change_eV": -0.063}, "bands": {"method": "Each method is a self-consistent run in VASP 6.6.1 (our patched build) on the structure above, with a Gaussian smearing of 0.08 eV and no spin–orbit coupling. Our own script unfolds its orbitals by projecting them on the host's Bloch states. A doped cell's band edge is where most of the weight of the host's edge state has gone, so the dopant's own states may lie in the gap beyond it. Where the dopant splits degenerate states, an edge or valley is the mean of those that fold onto one k-point of the cell. Changes are from the same cell with no dopant, and an edge's own shift is against the mean potential at the cores of the host's atoms beyond the dopant's neighbours. A share on an atom is that of the weight within all the atoms' spheres. Carriers count as free where over half of their orbital (or 35%, if that gives a whole number of them) lies on the host's few states nearest the edge, or nearly all on its nearest dozen, and the edge itself holds some. Two filled orbitals that share one such state evenly count as one. The plane waves reach 430 eV, with the PAW files Ga_d_GW, Se_GW and Zn_GW. Levels are from the doped cell's valence edge, and their ranges are over the k-points that were run. The dopant's own are the states with over a quarter of their weight on it, within the energies that were looked at. For these levels, an edge that isn't well defined is taken as the undoped cell's, aligned by the potential at the cores, or, in a cell with no free carriers or partly filled band, as its lowest empty level, if that is higher.", "known_error": "Which of a dopant's carriers are bound, and its own levels, weren't checked against measurements, and one dopant in a cell can't be a mixture of charge states. Mo on 6.25% of In₂O₃'s In sites has no free electrons here in HSE06, though measured Mo-doped films have 2 to 5×10²⁰ cm⁻³. In our tests on F in ZnO and Al in Si, a cutoff of 620 eV with finer grids moved the meta-GGAs' change of gap, Fermi level and mass by at most 1%. For Al in 54 atoms of Si, a finer k-mesh moved HSE06's by 3%, 1% and under 1%. The array's shape matters. For 147 dopants in two shapes of cell, scaled to one concentration, r²SCAN's change of gap differed by a median of 0.012 eV (28% of it), and for one in ten by over 0.04 eV, or more than its own size.", "HSE06, a screened hybrid": {"k_mesh": "2×2×2, shifted off Γ", "spin": "It was started with a moment, and the array's moments are all parallel. An edge's level is the two spins' mean.", "outcome": "The dopant mixes so strongly with the host's conduction band that its electrons are neither clearly free nor clearly bound, so they are given no number, Fermi level or mass.", "moment_bohr_magnetons": {"in_the_dopant's_sphere": 0.28, "in_its_neighbours'": 0.34}, "undoped_gap_eV": 2.377, "conduction_edge": {"note": "It isn't well defined, since the dopant spreads its weight over levels that lie well apart.", "split_in_the_majority_spin_between": [{"shift_eV": -0.586, "weight_percent": 70}, {"shift_eV": 0.747, "weight_percent": 29}]}, "valence_edge": {"shift_eV": -0.028, "weight_kept_percent": 99, "on_the_dopant_percent": 0.5, "minority_spin_over_majority_eV": 0.034}, "gap_between_the_cell's_filled_and_empty_bands_at_the_k_points_run_eV": -0.221, "dopant's_own_levels": [{"shell": "s", "lies": "in the gap", "spin": "majority", "mean_eV": 2.39, "range_eV": [2.25, 2.44], "filled_percent": 100, "on_the_dopant_percent": 36}, {"shell": "s", "lies": "in the conduction band", "spin": "minority", "mean_eV": 3.2, "range_eV": [3.05, 3.26], "filled_percent": 0, "on_the_dopant_percent": 34}], "energies_looked_at_eV": [-1.0, 5.9], "notes": ["The cell's own gap is negative, as its filled and empty bands overlap."]}, "r²SCAN, a meta-GGA": {"k_mesh": "6×6×6, shifted off Γ", "spin": "It was started with a moment, and the array's moments are all parallel. An edge's level is the two spins' mean.", "outcome": "The dopant mixes so strongly with the host's conduction band that its electrons are neither clearly free nor clearly bound, so they are given no number, Fermi level or mass.", "moment_bohr_magnetons": {"cell": 0.87, "in_the_dopant's_sphere": 0.24, "in_its_neighbours'": 0.3}, "undoped_gap_eV": 1.85, "conduction_edge": {"note": "It isn't well defined, since the dopant spreads its weight over levels that lie well apart.", "split_in_the_majority_spin_between": [{"shift_eV": -0.37, "weight_percent": 80}, {"shift_eV": 0.812, "weight_percent": 19}]}, "valence_edge": {"shift_eV": -0.034, "weight_kept_percent": 99, "on_the_dopant_percent": 0.5, "minority_spin_over_majority_eV": 0.02}, "gap_between_the_cell's_filled_and_empty_bands_at_the_k_points_run_eV": -0.535, "dopant's_own_levels": [{"shell": "s", "lies": "in the conduction band", "spin": "majority", "mean_eV": 2.16, "range_eV": [1.98, 2.23], "filled_percent": 93, "on_the_dopant_percent": 35}, {"shell": "s", "lies": "in the conduction band", "spin": "minority", "mean_eV": 2.58, "range_eV": [2.36, 2.66], "filled_percent": 0, "on_the_dopant_percent": 35}], "energies_looked_at_eV": [-1.0, 5.4], "notes": ["The cell's own gap is negative, as its filled and empty bands overlap."]}, "TASK, a meta-GGA made for band gaps": {"k_mesh": "6×6×6, shifted off Γ", "spin": "It was started with a moment, and the array's moments are all parallel. An edge's level is the two spins' mean.", "outcome": "The dopant mixes so strongly with the host's conduction band that its electrons are neither clearly free nor clearly bound, so they are given no number, Fermi level or mass.", "moment_bohr_magnetons": {"in_the_dopant's_sphere": 0.36, "in_its_neighbours'": 0.31}, "undoped_gap_eV": 2.808, "conduction_edge": {"note": "It isn't well defined, since the dopant spreads its weight over levels that lie well apart.", "split_in_the_majority_spin_between": [{"shift_eV": -0.745, "weight_percent": 54}, {"shift_eV": 0.495, "weight_percent": 45}]}, "valence_edge": {"shift_eV": -0.027, "weight_kept_percent": 99, "on_the_dopant_percent": 0.5, "minority_spin_over_majority_eV": 0.025}, "gap_between_the_cell's_filled_and_empty_bands_at_the_k_points_run_eV": 0.093, "impurity_bands_in_the_gap": [{"spin": "majority", "mean_eV": 2.44, "range_eV": [2.09, 2.5], "filled_percent": 100, "on_the_dopant_percent": 37, "on_its_neighbours_percent": 47, "can_hold_electrons": 1}], "dopant's_own_levels": [{"shell": "s", "lies": "in the gap", "spin": "majority", "mean_eV": 2.44, "range_eV": [2.21, 2.5], "filled_percent": 100, "on_the_dopant_percent": 37}, {"shell": "s", "lies": "in the conduction band", "spin": "minority", "mean_eV": 3.23, "range_eV": [3.06, 3.31], "filled_percent": 0, "on_the_dopant_percent": 39}], "energies_looked_at_eV": [-1.0, 6.3]}, "LAK, a meta-GGA made for gaps and bonding": {"k_mesh": "6×6×6, shifted off Γ", "spin": "It was started with a moment, and the array's moments are all parallel. An edge's level is the two spins' mean.", "outcome": "The dopant mixes so strongly with the host's conduction band that its electrons are neither clearly free nor clearly bound, so they are given no number, Fermi level or mass.", "moment_bohr_magnetons": {"cell": 0.96, "in_the_dopant's_sphere": 0.29, "in_its_neighbours'": 0.34}, "undoped_gap_eV": 2.324, "conduction_edge": {"note": "It isn't well defined, since the dopant spreads its weight over levels that lie well apart.", "split_in_the_majority_spin_between": [{"shift_eV": -0.532, "weight_percent": 66}, {"shift_eV": 0.603, "weight_percent": 33}]}, "valence_edge": {"shift_eV": -0.028, "weight_kept_percent": 99, "on_the_dopant_percent": 0.5, "minority_spin_over_majority_eV": 0.024}, "gap_between_the_cell's_filled_and_empty_bands_at_the_k_points_run_eV": -0.154, "impurity_bands_in_the_gap": [{"spin": "majority", "mean_eV": 2.26, "range_eV": [1.82, 2.34], "filled_percent": 98, "on_the_dopant_percent": 36, "on_its_neighbours_percent": 45, "can_hold_electrons": 1}], "dopant's_own_levels": [{"shell": "s", "lies": "in the gap", "spin": "majority", "mean_eV": 2.27, "range_eV": [1.97, 2.34], "filled_percent": 98, "on_the_dopant_percent": 36}, {"shell": "s", "lies": "in the conduction band", "spin": "minority", "mean_eV": 2.98, "range_eV": [2.77, 3.06], "filled_percent": 0, "on_the_dopant_percent": 37}], "energies_looked_at_eV": [-1.0, 5.9], "notes": ["The cell's own gap is negative, as its filled and empty bands overlap."]}}, "run_times": ["PBEsol relaxation of a doped cell in VASP, 6 runs (64 atoms): 356 to 870 s each on 8 vCPUs (AMD EPYC, Intel Xeon).", "r²SCAN relaxation of a doped cell in VASP, 2 runs (64 atoms): 1,476 to 9,565 s each on 32 vCPUs (AMD EPYC).", "r²SCAN relaxation of a doped cell in VASP (32 atoms): 895 s on 16 vCPUs (AMD EPYC).", "r²SCAN stress of the doped cell in VASP (32 atoms): 892 s on 16 vCPUs (AMD EPYC).", "r²SCAN stress of the undoped cell in VASP (32 atoms): 493 s on 16 vCPUs (AMD EPYC).", "r²SCAN bands of the doped cell in VASP (32 atoms): 510 s on 32 vCPUs (AMD EPYC).", "r²SCAN bands of the undoped cell in VASP (32 atoms): 339 s on 32 vCPUs (AMD EPYC).", "TASK bands of the doped cell in VASP (32 atoms): 1,150 s on 32 vCPUs (AMD EPYC).", "TASK bands of the undoped cell in VASP (32 atoms): 329 s on 32 vCPUs (AMD EPYC).", "LAK bands of the doped cell in VASP (32 atoms): 467 s on 32 vCPUs (Intel Xeon).", "LAK bands of the undoped cell in VASP (32 atoms): 379 s on 32 vCPUs (Intel Xeon).", "HSE06 bands of the doped cell in VASP (32 atoms): 2,090 s on 32 vCPUs (AMD EPYC).", "HSE06 bands of the undoped cell in VASP (32 atoms): 1,000 s on 32 vCPUs (AMD EPYC).", "HSE06 bands of the undoped cell with carriers in a uniform background in VASP (32 atoms): 1,131 s on 32 vCPUs (AMD EPYC)."]}